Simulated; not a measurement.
{"formula": "Sr3Al3Ge2SbO14", "space_group": "P321", "property": "point defect", "of": {"defect": "W on Sb's site"}, "method": {"name": "HSE06 supercell at one k-point, with the atoms held where r²SCAN left them after a search in PBEsol, and corrected for its size", "program": "VASP 6.6.1, with our DFT code for the band gap and the permittivities, and pydefect 0.10.1 for the correction"}, "notes": ["Charges from +1 to −1 were calculated, in a supercell of 69 atoms whose images lie 9.7 Å apart. There, at one mean-value k-point, away from Γ, VASP relaxed eleven defect structures with PBEsol, and then, with r²SCAN, the best at each charge that the defect held. A relaxation stops, often at its first step in the second functional, once it is predicted to gain under 4 meV more in the first or 8 meV in the second, and that gain is counted. One that runs out of steps may have up to 50 meV left. The size correction (after Kumagai and Oba) uses a static permittivity of 9.5 to 12.5 by axis.", "Where W has a partly filled d or f shell, its levels are less sure, since its structures and spins come from semilocal functionals, and a hybrid too can misplace such a shell.", "Each charge's spin was chosen at a k-point that splits degenerate levels, and in PBEsol unless another came close there, so a higher one may be the true one. Only the nearest neighbours are listed, so longer bonds may be left out.", "The remaining notes are on the crystal's structure and ground state.", "The gap in r²SCAN is typically 20 to 30% too narrow, by our tests."], "caution": "Some of these results are doubtful; see the notes after them.", "values": {"host_band_gap_eV": 5.47, "stable_charges": [1, 0, -1], "transition_levels": [{"charges": "+1/0", "above_valence_band_eV": 3.84, "below_conduction_band_eV": 1.63}, {"charges": "0/-1", "above_valence_band_eV": 4.92, "below_conduction_band_eV": 0.54}]}, "structure": {"cell": {"a": 8.311, "c": 5.051}, "sites": [["Sr", "3e", 0.4259, 0, 0], ["Al", "3f", 0.7512, 0, 0.5], ["Ge", "2d", "1/3", "2/3", 0.4771], ["Sb", "1a", 0, 0, 0], ["O", "2d", "1/3", "2/3", 0.8167], ["O", "6g", 0.0968, 0.2195, 0.7633], ["O", "6g", 0.1586, 0.6998, 0.334]], "relaxed_in": "r²SCAN", "starting_structure": "a calculated one from the Materials Cloud three-dimensional crystals database, as copied in the data set Massive Atomic Diversity"}, "ground_state": {"method": "r²SCAN", "program": "our DFT code", "energy_above_hull_meV_per_atom": 0, "magnetic_order": "none"}, "notes_on_the_results": {"notes": ["VASP then ran HSE06 on three of the defect's structures and on the perfect cell, with the atoms held. Those are the states that were stable in r²SCAN or might become so, with any other spin that lay lowest in PBEsol but that neither of the two could hold, and the hybrid hasn't tested any other charge. The valence-band top is the perfect cell's highest level, moved by r²SCAN's step from its k-point to the true top, and the gap of 5.5 eV is HSE06's by our DFT code. These values leave out spin–orbit coupling, which hardly changes the ground state's gap.", "As the Fermi level rises through the gap, the defect's charge goes from +1 to 0, then −1. (+1/0) lies 3.84 eV above the valence-band top and 1.63 eV below the conduction-band bottom. (0/−1) lies 4.92 eV above the valence-band top and 0.54 eV below the conduction-band bottom.", "Counting from the valence-band top, the study from r²SCAN's energies, in the same gap, has (+1/0) at 4.10 eV; (0/−1) at 5.09 eV.", "At a charge of +1, it has 6 O at 1.93 Å, where Sb had 6 O at 1.98 Å. At a charge of 0, with one unpaired electron and 86% of the atoms' spin on one W, it has 6 O at 1.94 to 2.04 Å, where Sb had 6 O at 1.98 Å. At a charge of −1, with two unpaired electrons and 92% of the atoms' spin on one W, it has 6 O at 2.00 to 2.10 Å, where Sb had 6 O at 1.98 Å.", "In the study in r²SCAN, the last electron at a charge of −1 is bound hardly more deeply, if at all, than one that traps itself in the perfect crystal, which gains 0.36 eV with its self-interaction avoided. So it may belong or pass to the host, and that charge may not be stable. HSE06 often makes so wide a gap too narrow, by a few tenths of an eV or, in the widest, by over 2 eV, so levels may lie further from one edge or both than is given, and one just inside the true gap may be missed."], "on_the_method": {"known_error": "Twenty donors' levels were 0.13 eV from measured ones on average, but the eight deeper than 0.1 eV were 0.3 off and the worst 1.2."}}, "run_times": {"this_property": ["Our DFT code, r²SCAN single point (23 atoms, 36 k-points): 21 s on 4 vCPUs (Intel Xeon Platinum 8259CL).", "Our DFT code, HSE06 single point with band energies (23 atoms, 36 k-points, bands at 2 k-points): 74 s on 16 vCPUs (AMD EPYC).", "Our DFT code, r²SCAN single point with band energies (23 atoms, 72 k-points, bands at 4 k-points): 18 s on 4 vCPUs (AMD EPYC).", "Our DFT code, r²SCAN DFPT Γ-point phonons, permittivity and Born charges with their ground state (23 atoms, 36 k-points, further k-points of its own for the field's response): 71 s on 16 vCPUs (AMD EPYC).", "pydefect, finite-size charge corrections, 12 runs: 2 to 3 s each on 4 vCPUs (AMD EPYC), summing to 35 s.", "Its runs, timed or not, include those on the perfect crystal, and the semilocal search for the defect's structures."]}}